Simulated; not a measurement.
{"material": "A free film of antipolar orthorhombic (Pbca) ZrO2 with (211) faces, 5 layers of cations thick, at +1.5% biaxial strain, bare", "series": ["A free film of antipolar orthorhombic (Pbca) ZrO2 with (211) faces, 5 layers of cations thick, bare. What changes is the strain.", "A free film of ZrO2 with faces that come from the fluorite cube's {111}, 5 layers of cations thick, at +1.5% biaxial strain, bare. What changes is the phase and its face.", "A free film of a compound in the phase antipolar orthorhombic (Pbca) with (211) faces, 5 layers of cations thick, at +1.5% biaxial strain, bare. What changes is the compound."], "method": "Plane-wave PAW DFT in VASP 6.6.1, with static nuclei and a 600 eV cutoff, on a neutral periodic film of Zr40O80 with 14 Å of vacuum and a dipole correction. It was cut from the crystal's r²SCAN+rVV10 structure (indexed on a cell of 10.068, 5.263 and 5.085 Å at 90.0°, 90.0° and 90.0°), with a face of 7.428 × 12.634 Å at 88.8°. Energies are on a 1×1 k-mesh that is shifted off Γ. Levels are on a 2×2 one with Γ, which can miss a band's edge, and so are HSE06's energies, as differences from r²SCAN+rVV10's. One-shot HSE06 is HSE06's energy and levels on r²SCAN+rVV10's orbitals, without self-consistency. There is no vibrational energy, substrate or electrode. The learned potential PET-MAD, with an electrostatic term of ours, relaxed 427 arrangements of a face on 1 cut between the layers of cations, with the inside held, and then 28 whole films. It also relaxed 9 starts made from the forms that like films take at another thickness or strain, in a smaller cell or in a like compound. With steps from PET-MAD, r²SCAN+rVV10 relaxed 3 structures, and this is the lowest that keeps the phase. The others ended +0.50 and -0.55 eV from it. No larger cell was searched, and no other phase unless this film or a like one fell into it. Every atom was free, with no symmetry. The other functionals' values are single points on that structure and on its crystal's. By our own marks, a film keeps its phase if at most a twentieth of its middle layers' bonds break, as few are new, and as vectors they lie within 0.35 Å of the crystal's on average. A bond that moves by over 1.2 Å counts as broken.", "known_errors": ["r²SCAN+rVV10's bare surface energies, as means over Wulff shapes, against 17 measured on oxides, nearly all by calorimetry on powders: 28% off on average (our mark is 25%), and 7 are too large in size; the changes between them are 79% off (mark 50%), and 37 of 49 go the right way. This missed our marks. The measurements disagree too: monoclinic ZrO2 has 3.45 J/m² by its heat of solution (Radha et al., 2009), and 1.93 by that of adsorbing water (Drazin and Castro, 2015).", "r²SCAN+rVV10's shifts of the outer atoms, against 18 from diffraction on TiO2, Al2O3, MgO and ZnO: 64% off on average (our mark is 40%), and 12 are too large in size; 16 of 18 have the right sign. This missed our marks.", "The crystals' ionisation energies in HSE06, one-shot or self-consistent, against 9 from photoemission on oxides and GaN: 7% off on average (our mark is 10%), and 3 are too large in size; the changes between them are 71% off (mark 50%), and 24 of 27 go the right way. This missed our marks.", "A search with twice the effort, from another seed, found a lower form, by over 0.02 J/m², in 0 of 40 bare films that keep their phase. The largest gain was 0.00 J/m², or 0% of their mean surface energy.", "The records give the forms so found, but a film with no such start may have missed as much.", "In PBEsol, Quantum ESPRESSO's energies for each area differ from VASP's by 1.1% on average, in 82 of our bare films.", "On average over the 319 of our bare ZrO2 films that had both, one-shot HSE06 differs from self-consistent HSE06 by 0.2% in the energy for each area, +0.05 eV (+0.6%) in the ionisation energy and +0.12 eV (+2.4%) in the gap."], "doubts": ["Some of these results are doubtful; see the notes after them."], "thickness_at_the_crystal's_density_nm": 1.46, "r²SCAN+rVV10_phase": "Of the 106 bonds that its middle has as cut, it has broken 0, and it has made 0 new. As vectors they lie 0.03 Å from the crystal's. The coordination there is 6.8. So it keeps its phase. It is only metastable, as another film that was found lies 0.55 eV a cell (14 meV per cation) lower in r²SCAN+rVV10, at the same lattice. Of the 106 bonds that that one's middle has as cut, it has broken 16, and it has made 4 new. As vectors they lie 0.42 Å from the crystal's. The coordination there is 6.8. So it has left its phase, as it was cut. Of the compound's crystals that we calculated, each turned and strained to fit, the nearest to its middle is monoclinic (P2₁/c), with the atoms a root-mean-square 0.50 Å off, and the next is polar orthorhombic (Pca2₁), at 0.52 Å. That is no close fit.", "energies": {"about": "The film's energy over that of its crystal under the same strain, for the area of its two faces, so it's their mean.", "surface_energy_J_per_m2": {"r²SCAN+rVV10": 1.541, "r²SCAN": 1.306, "PBEsol": 1.253, "LDA": 1.489, "one-shot HSE06": 1.211, "spread_as_percent_of_the_main_value": 21}, "the_compound's_usual_phase": "monoclinic (P2₁/c)", "the_film's_energy_over_that_phase's_crystal_meV_per_cation": {"r²SCAN+rVV10": 490.4, "r²SCAN": 435.0, "PBEsol": 430.7, "LDA": 502.1, "one-shot HSE06": 429.8}, "its_own_crystal's_part_of_that_meV_per_cation": {"r²SCAN+rVV10": 39.2, "r²SCAN": 52.6, "PBEsol": 63.7, "LDA": 66.0, "one-shot HSE06": 75.3}}, "r²SCAN+rVV10_stress": {"about": "The film's stress beyond its crystal's, as the mean of its two faces. It's positive where a face would shrink, and x is along the cell's first axis.", "surface_stress_N_per_m": {"xx": 3.14, "yy": 3.4, "xy": -0.03}, "the_crystal's_own_GPa": {"xx": 5.48, "yy": 5.66, "xy": 0.51}}, "levels_eV": {"the_top's_vacuum_over_the_bottom's": {"r²SCAN+rVV10": 0.0, "r²SCAN": 0.0, "PBEsol": 0.0, "LDA": 0.0}, "about_the_edges": "Against the vacuum beside each face. The film's own edges are its last filled and first empty levels, wherever in the film they lie. The crystal's edges are those of the bulk, placed by the mean potential at the middle layers' cations, so they leave out surface states and confinement.", "the_film's_own_edges": {"r²SCAN+rVV10": {"top": {"ionisation_energy": 6.97, "electron_affinity": 3.0}, "bottom": {"ionisation_energy": 6.97, "electron_affinity": 2.99}, "gap": 3.97}, "one-shot HSE06": {"top": {"ionisation_energy": 7.71, "electron_affinity": 2.54}, "bottom": {"ionisation_energy": 7.71, "electron_affinity": 2.54}, "gap": 5.17}}, "the_crystal's_edges": {"r²SCAN+rVV10": {"top": {"ionisation_energy": 7.27, "electron_affinity": 3.03}, "bottom": {"ionisation_energy": 7.27, "electron_affinity": 3.03}, "gap": 4.24}, "one-shot HSE06": {"top": {"ionisation_energy": 8.02, "electron_affinity": 2.57}, "bottom": {"ionisation_energy": 8.02, "electron_affinity": 2.57}, "gap": 5.45}}}, "r²SCAN+rVV10_structure": {"about": "Coordinations are Hoppe's effective ones, with their weighted bond lengths. An anion's charge is Bader's, with its hydrogens'. A face's anions are those down to 1.2 Å under its outer layer of cations.", "space_group_within_0.05_A": "P-1", "its_cut_leaves_two_like_faces": true, "the_crystal": {"coordination": 6.8, "bond_A": 2.161, "bader_charge_e": 2.68, "anions": ["8 O on 3 cations at 2.13 Å, -1.34 e", "8 O on 4 cations at 2.20 Å, -1.35 e"]}, "layers_of_cations_from_the_top": {"coordination": [5.6, 6.8, 6.8, 6.8, 5.6], "bond_A": [2.13, 2.16, 2.161, 2.16, 2.13], "bader_charge_e": [2.65, 2.68, 2.68, 2.68, 2.65]}, "spacings_between_them_A": [2.93, 2.926, 2.926, 2.93], "their_changes_from_the_crystal's_percent": [0.3, 0.2, 0.2, 0.3], "each_face's_anions_and_any_foreign_ones_inside": {"top": ["3 O on 2 cations at 2.00 Å, -1.25 e", "8 O on 3 cations at 2.19 Å, -1.34 e", "4 O on 4 cations at 2.21 Å, -1.35 e"], "bottom": ["3 O on 2 cations at 2.00 Å, -1.25 e", "8 O on 3 cations at 2.19 Å, -1.34 e", "4 O on 4 cations at 2.21 Å, -1.35 e"]}, "cell_A": [[7.428, 0.0, 0.0], [0.255, 12.631, 0.0], [0.0, 0.0, 28.0]], "fractional_positions": {"O": "0.4954 0.0860 0.7496; 0.8797 0.9849 0.7420; 0.6113 0.4894 0.7417; 0.7508 0.2635 0.7402; 0.2115 0.7465 0.7360; 0.2340 0.2790 0.7350; 0.7225 0.7649 0.7326; 0.9992 0.5007 0.7181; 0.2444 0.9445 0.7173; 0.9864 0.1637 0.6884; 0.4758 0.6653 0.6878; 0.9719 0.6883 0.6770; 0.6139 0.9474 0.6760; 0.3464 0.4551 0.6752; 0.4790 0.2012 0.6751; 0.7383 0.3708 0.6645; 0.9836 0.9032 0.6478; 0.0940 0.3207 0.6393; 0.3594 0.8176 0.6378; 0.2409 0.0814 0.6370; 0.7166 0.5784 0.6342; 0.7354 0.1068 0.6300; 0.2182 0.6074 0.6241; 0.7219 0.7734 0.6107; 0.4756 0.3287 0.5953; 0.9763 0.4969 0.5847; 0.4694 0.9915 0.5819; 0.4755 0.5244 0.5744; 0.9685 0.0200 0.5744; 0.8432 0.2816 0.5712; 0.0990 0.7837 0.5699; 0.2217 0.1921 0.5621; 0.4649 0.7401 0.5429; 0.5961 0.1443 0.5342; 0.8398 0.6454 0.5329; 0.7245 0.9087 0.5323; 0.2098 0.4072 0.5291; 0.2221 0.9381 0.5231; 0.7121 0.4340 0.5190; 0.2111 0.6033 0.5075; 0.9667 0.1536 0.4925; 0.4658 0.3230 0.4810; 0.9558 0.8188 0.4769; 0.9680 0.3497 0.4709; 0.4533 0.8482 0.4677; 0.3380 0.1116 0.4671; 0.5818 0.6126 0.4658; 0.7129 0.0169 0.4571; 0.9562 0.5648 0.4379; 0.0789 0.9732 0.4301; 0.3346 0.4754 0.4288; 0.2093 0.7369 0.4256; 0.7023 0.2326 0.4255; 0.7085 0.7654 0.4181; 0.2016 0.2600 0.4153; 0.7022 0.4283 0.4047; 0.4559 0.9836 0.3893; 0.9596 0.1495 0.3759; 0.4424 0.6501 0.3701; 0.4612 0.1786 0.3658; 0.9370 0.6755 0.3630; 0.8185 0.9393 0.3622; 0.0839 0.4363 0.3607; 0.1942 0.8538 0.3523; 0.4395 0.3861 0.3355; 0.6988 0.5558 0.3249; 0.8315 0.3018 0.3247; 0.5640 0.8096 0.3240; 0.2059 0.0687 0.3230; 0.7020 0.0917 0.3122; 0.1915 0.5933 0.3116; 0.9335 0.8125 0.2827; 0.1786 0.2563 0.2819; 0.4554 0.9921 0.2674; 0.9439 0.4780 0.2650; 0.9663 0.0104 0.2640; 0.4271 0.4935 0.2598; 0.5665 0.2676 0.2583; 0.2981 0.7721 0.2580; 0.6825 0.6710 0.2504", "Zr": "0.9912 0.8537 0.7155; 0.5243 0.3528 0.7136; 0.2774 0.1174 0.7112; 0.7215 0.0950 0.7108; 0.9809 0.3296 0.7089; 0.7360 0.6092 0.7083; 0.4538 0.8338 0.7064; 0.2027 0.6047 0.6985; 0.9926 0.1733 0.6123; 0.4920 0.6756 0.6092; 0.7409 0.9384 0.6083; 0.2436 0.4354 0.6061; 0.4635 0.1643 0.6025; 0.9523 0.6669 0.6011; 0.2081 0.9282 0.5993; 0.7079 0.4266 0.5974; 0.4854 0.0012 0.5056; 0.9811 0.5033 0.5049; 0.7338 0.2647 0.5020; 0.2295 0.7655 0.5012; 0.9484 0.9914 0.4988; 0.4441 0.4922 0.4980; 0.1967 0.2537 0.4951; 0.6924 0.7557 0.4944; 0.4699 0.3304 0.4026; 0.9697 0.8287 0.4007; 0.2255 0.0900 0.3989; 0.7143 0.5926 0.3975; 0.9342 0.3216 0.3939; 0.4370 0.8186 0.3917; 0.6858 0.0813 0.3908; 0.1853 0.5837 0.3877; 0.9751 0.1522 0.3015; 0.7240 0.9232 0.2936; 0.4418 0.1477 0.2917; 0.1970 0.4274 0.2911; 0.4564 0.6620 0.2892; 0.9005 0.6395 0.2888; 0.6535 0.4041 0.2864; 0.1865 0.9032 0.2845"}}, "notes_on_the_results": {"doubts": ["No barrier towards the lower film was calculated, so this one may only rest on a shoulder on the way there."]}, "run_times": ["a crystal's r²SCAN+rVV10 relaxation in VASP, with steps from PET-MAD, 11 runs (12 to 24 atoms): 274 to 1,537 s each on 16 vCPUs (AMD EPYC, Intel Xeon).", "a search of the faces with the learned potential PET-MAD, 2 runs (120 atoms): 352 to 688 s each on 16 vCPUs (Intel Xeon).", "a film's r²SCAN+rVV10 relaxation in VASP, with steps from PET-MAD, 3 runs (120 atoms): 1,046 to 1,460 s each on 32 vCPUs (AMD EPYC).", "relaxations with the learned potential PET-MAD, 2 runs (120 atoms): 68 to 111 s each on 8 vCPUs (AMD EPYC, Intel Xeon).", "a film's single points in VASP, in r²SCAN+rVV10, r²SCAN, PBEsol and the LDA, with Bader's charges by critic2 (120 atoms): 3,326 s on 32 vCPUs (AMD EPYC).", "a film's one-shot HSE06 single point in VASP, after one in r²SCAN+rVV10 (120 atoms): 5,286 s on 32 vCPUs (AMD EPYC).", "a crystal's single points in VASP, in r²SCAN+rVV10, r²SCAN, PBEsol and the LDA, with Bader's charges by critic2, 2 runs (24 atoms): 391 to 442 s each on 8 vCPUs (AMD EPYC, Intel Xeon).", "a crystal's one-shot HSE06 single point in VASP, after one in r²SCAN+rVV10, 3 runs (24 atoms): 330 to 955 s each on 16 vCPUs (AMD EPYC, Intel Xeon).", "a crystal's single points in VASP, in r²SCAN+rVV10, r²SCAN, PBEsol and the LDA, with Bader's charges by critic2, 2 runs (12 to 24 atoms): 179 to 523 s each on 16 vCPUs (AMD EPYC).", "a crystal's one-shot HSE06 single point in VASP, after one in r²SCAN+rVV10 (12 atoms): 197 s on 8 vCPUs (AMD EPYC).", "a crystal's r²SCAN+rVV10 relaxation in VASP, with steps from PET-MAD, 2 runs (12 atoms): 330 to 446 s each on 8 vCPUs (Intel Xeon)."]}